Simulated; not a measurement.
{"formula": "Pu2SeF4", "space_group": "R-3m", "property": "refractive index and optical absorption", "method": {"name": "r²SCAN by independent particles, moved to HSE06's gap, without excitons, local fields, phonons or spin–orbit coupling", "program": "dft", "known_error": "We have no test on magnets, and in our tests on 54 other crystals with direct gaps over 1.2 eV, it missed the refractive index measured below the gap by 3% on average."}, "notes": ["Spin–orbit coupling, which is left out, splits a partly filled f shell, and may change the gap and this spectrum markedly.", "The onsets share the error of HSE06's gap. We have no test on such magnets, and in our tests on four magnetic dioxides of actinides HSE06 missed the measured gap by 0.3 eV on average.", "The remaining notes are on the crystal's structure and ground state.", "A partly filled 5f shell has several states in r²SCAN, and a calculation can end in one that is up to 0.1 eV per atom above the lowest, with another gap and another ranking of the magnetic orders.", "r²SCAN puts the filled 5f levels of plutonium too high and the empty ones too low, so the real gap may be much wider than r²SCAN's, as it was by 1.5 to 2 eV in our tests of three dioxides.", "The ground state's two gaps alone don't show whether spin–orbit coupling has inverted the bands.", "With spin–orbit coupling a gap in r²SCAN is usually too narrow, unless the bands are inverted, so it needn't be nearer the real one than the gap without.", "r²SCAN can choose the wrong magnetic order, or give one to a crystal that really has none."], "caution": "Some of these results are doubtful; see the notes after them.", "values": {"refractive_index_at_long_wavelengths": 2.07, "electronic_permittivity": 4.29, "refractive_index_at_589_nm": 2.17, "refractive_index_at_589_nm_by_polarisation": {"across c": 2.17, "along c": 2.19}, "birefringence_at_long_wavelengths": 0.027, "birefringence_at_589_nm": 0.029, "abbe_number": null, "onset_of_direct_absorption_at_1_per_μm_eV": 2.33, "onset_above_band_gap_eV": 0.03, "onset_of_direct_absorption_at_10_per_μm_eV": 2.81, "direct_absorption_at_589_nm_per_μm": 0, "efficiency_of_an_ideal_solar_cell_0.5_μm_thick_by_direct_absorption_percent": 13.6}, "structure": {"cell": {"a": 4.124, "c": 22.682}, "sites": [["Pu", "6c", 0, 0, 0.2434], ["Se", "3a", 0, 0, 0], ["F", "6c", 0, 0, 0.1383], ["F", "6c", 0, 0, 0.4308]], "relaxed_in": "r²SCAN", "starting_structure": "a calculated one from the Alexandria database"}, "ground_state": {"method": "r²SCAN", "program": "dft", "energy_above_hull_meV_per_atom": 5, "magnetic_order": "ferromagnetic", "kind_of_order_is_decided_in_this_method": false}, "notes_on_the_results": {"notes": ["Every transition is moved up by 1.91 eV, which makes the least direct gap 2.30 eV, as in HSE06. That is also its band gap.", "The transition across r²SCAN's least direct gap, at Γ, is weak: its Kane energy 2|p|²/m is 0.03 eV, as a mean over polarisations (0.05 across c and 0.00 along c). That is summed over the 2 transitions within about 0.03 eV of the lowest. The first transition at that point whose mean Kane energy is 1 eV or more lies 3.05 eV higher.", "Some polarisation reaches 1 per μm at 2.31 eV, and at 2.73 eV all of them do, a spread of 0.42 eV. By axis, it is first reached at 2.31 eV across c and 2.72 eV along c. In between, the strongest absorption falls back to 1.3 per μm, at 2.72 eV.", "Up to 9 eV, the mean ε₂, smoothed by 0.1 eV, has peaks of 1.3 at 2.9 eV, 4.6 at 6.6 eV and 5.3 at 8.3 eV.", "The mean index rises by 0.0694 from 656 to 486 nm, for an Abbe number of 16.9, which doesn't count, since the crystal absorbs at or near those wavelengths.", "Sunlight (AM1.5G) offers 9.0 mA/cm² above the band gap of 2.30 eV, of which a film 500 nm thick on a mirror, with no reflection at its front, absorbs 7.4. With only the radiative loss of a perfect absorber with that gap, a film's efficiency would be 13.6%. That is as uncertain as the absorption near the edge.", "The shift exceeds the gap that it corrects, so the strength of the absorption near the edge is uncertain. Where that absorption is strong, the index is uncertain too, even at long wavelengths. In a magnet one shift for all transitions is crude, and those within an ion's own shell, which colour many such crystals, are missing. Its magnetic order, with its orbitals, has less symmetry than the given structure, and so adds to any difference between polarisations. Domains, or warmth, would average that part out. With Pu, spin–orbit coupling could lower the edge by anything from almost nothing to about 1.2 eV, and no value from this spectrum is corrected for that. If p, d or f levels of Pu form a band edge, spin–orbit coupling mixes them, which can brighten a weak or forbidden transition, though not one that parity forbids, and can shrink the spread between polarisations. r²SCAN misplaces the f levels of Pu, so the transitions from or to them are unreliable.", "The order of its spins splits polarisations that the given structure makes alike, so the spread of the onsets is unsure, and the birefringence may owe something to that order.", "The remaining notes are on the crystal's structure and ground state.", "The ground state's moments on plutonium are the spins alone, without the orbital moments that spin–orbit coupling brings. The real moments on plutonium, and their order, may be quite different, or they may vanish.", "The magnetic order is undecided, since the lowest states are too close to rank with confidence.", "Its orbitals stay ordered only under a strain of 1.5%, more than they cause, so that was kept, and its energy is a little above its minimum.", "A distortion to a lower symmetry strains the crystal by up to 1.1%, which is averaged out in the structure that is given."]}, "run_times": {"this_property": ["HSE06 single point with band energies, with its SCF unconverged, 2 runs (7 atoms, 64 k-points, bands at 3 k-points, spin-polarised): 18 to 33 s each on 16 vCPUs (AMD EPYC).", "PBEsol+U single point, 2 runs (7 atoms, 24 k-points, spin-polarised): 12 to 61 s each on 4 vCPUs (Intel Xeon).", "PBEsol+U search for the lowest filling of the orbitals (7 atoms, 24 k-points, spin-polarised, light settings): 91 s on 4 vCPUs (Intel Xeon).", "HSE06 single point with band energies (7 atoms, 64 k-points, bands at 3 k-points, spin-polarised): 1.8 min on 16 vCPUs (Intel Xeon).", "r²SCAN single point with independent-particle optics, with its SCF unconverged, 4 runs (7 atoms, 324 k-points, spin-polarised): from 5.2 min (1 k-point for the optics, 33 empty bands) to 7.0 min (48 empty bands) on 4 vCPUs (Intel Xeon), summing to 24 min.", "r²SCAN single point with independent-particle optics, 2 runs (7 atoms, 324 k-points, spin-polarised): 2.1 min (48 empty bands, k·p interpolation between the k-points) and 2.9 min (1 k-point for the optics, 33 empty bands) on 16 vCPUs.", "Together these used 3.8 vCPU-hours."]}}